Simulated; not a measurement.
{"material": "amorphous Y₀.₇Si₀.₃O₁.₄₁N₀.₁₆ on GaN", "family": "amorphous insulators on GaN and silicon carbide", "design": {"channel": "GaN", "host": "Y", "guest": "Si", "share": 0.3, "nitrogen": 0.1}, "what": "one periodic stack of amorphous Y₀.₇Si₀.₃O₁.₄₁N₀.₁₆ and GaN(0001), with two interfaces", "formula": "Ga120Y30H18N128O68Si13", "method": "Quenched from the melt with the learned potential PET-MAD, and partly relaxed in r²SCAN with the channel's inner planes held. The barriers use this stack's line-up, HSE06 edges for the channel, and dielectric-dependent PBE0 edges for the vibrating glass. The channel is two mirrored halves, whose backs are capped with hydrogen and face each other across a gap.", "check_against_measurements": {"summary": "Barriers for holes were compared with 18 photoemission values from three groups, mostly of simple oxides on GaN. A change of insulator within one group's values was 0.63 eV off, against 1.03 eV for predicting no change, but among the metal oxides alone it was hardly better than predicting no change. Barriers for electrons failed the same check (1.6 eV off, no better than no change), and oxynitrides, the interface's own dipole and the other properties are unchecked.", "properties": {"barrier for holes": {"bar": "missed, with an error in a change of 0.63 eV, where 0.5 was allowed and predicting no change gives 1.03", "least_change_taken_as_resolved": "0.65 eV"}}, "failed": {"barrier for electrons": "an error in a change of 1.63 eV, against a bar of 0.50 and 1.60 for predicting no change"}}, "known_limit": "Against 12 measured cases on GaN and SiC, ten of this method's conduction edges were within about 0.8 eV, as often high as low. MgO's was about 3 eV too low, and that of an oxide of Al and Ti 1.5 eV too high. So a change in the barrier for electrons between insulators was no better than predicting none.", "caveats": ["By our own rule, a cell is partly crystallised if its cations' strongest Bragg peak is over half a perfect crystal's. Glassy ones have 0.15 to 0.4 of it, and some lie between.", "The hybrid's gaps of these glasses can miss those of real films by about 2 eV either way. Silica's is 9.9 eV against a measured 8.9 (Afanas'ev and Stesmans, 2000), and MgO's barriers on GaN are 2.3 eV for holes and 0.1 for electrons, against a measured 1.2 and 2.8 (Supardan and colleagues, 2019)."], "quench_ps": 14.1, "partly_crystallised": false, "strongest_bragg_peak_of_the_cations": 0.267, "barriers_ev": {"electrons": 1.791, "holes": 0.762}, "r2scan_gap_at_one_k_point_ev": 2.251, "largest_force_left_ev_angstrom": 0.07, "structure_from_learned_potential": {"lattice_angstrom": [[9.567, 5.524, 0.0], [-9.567, 5.524, 0.0], [0.0, 0.0, 45.428]], "sites_fractional": [["Ga", 0.0008, 0.5037, 0.6128], ["Ga", 0.1677, 0.8375, 0.6174], ["Ga", 0.0068, 0.0039, 0.6183], ["Ga", 0.1676, 0.3426, 0.6194], ["Ga", 0.3362, 0.6748, 0.6169], ["Ga", 0.3365, 0.1728, 0.6088], ["Ga", 0.5031, 0.5142, 0.6199], ["Ga", 0.6714, 0.8405, 0.6193], ["Ga", 0.5003, 0.0037, 0.6222], ["Ga", 0.6647, 0.3356, 0.6163], ["Ga", 0.8365, 0.6729, 0.6149], ["Ga", 0.8355, 0.1753, 0.6229], ["N", 0.1705, 0.674, 0.6017], ["N", 0.3361, 0.004, 0.6039], ["N", 0.1693, 0.1752, 0.6035], ["N", 0.3347, 0.5064, 0.6043], ["N", 0.5043, 0.8415, 0.6048], ["N", 0.5002, 0.3444, 0.6029], ["N", 0.6693, 0.6743, 0.6032], ["N", 0.8392, 0.0087, 0.6055], ["N", 0.6664, 0.1672, 0.605], ["N", 0.8314, 0.5021, 0.6024], ["N", 0.0043, 0.8387, 0.6018], ["N", 0.9994, 0.3336, 0.6034], ["Ga", 0.1679, 0.668, 0.5596], ["Ga", 0.3342, 0.998, 0.56], ["Ga", 0.1644, 0.1675, 0.5598], ["Ga", 0.3334, 0.5005, 0.5611], ["Ga", 0.5013, 0.8349, 0.5614], ["Ga", 0.5022, 0.3373, 0.5595], ["Ga", 0.6665, 0.6681, 0.5606], ["Ga", 0.8338, 0.0015, 0.562], ["Ga", 0.6672, 0.1655, 0.5618], ["Ga", 0.8329, 0.5003, 0.5596], ["Ga", 0.0009, 0.8343, 0.5598], ["Ga", 0.999, 0.3312, 0.5607], ["N", 0.0, 0.5, 0.5464], ["N", 0.1667, 0.8333, 0.5464], ["N", 0.0, 0.0, 0.5464], ["N", 0.1667, 0.3333, 0.5464], ["N", 0.3333, 0.6667, 0.5464], ["N", 0.3333, 0.1667, 0.5464], ["N", 0.5, 0.5, 0.5464], ["N", 0.6667, 0.8333, 0.5464], ["N", 0.5, 0.0, 0.5464], ["N", 0.6667, 0.3333, 0.5464], ["N", 0.8333, 0.6667, 0.5464], ["N", 0.8333, 0.1667, 0.5464], ["Ga", 0.0, 0.5, 0.5033], ["Ga", 0.1667, 0.8333, 0.5033], ["Ga", 0.0, 0.0, 0.5033], ["Ga", 0.1667, 0.3333, 0.5033], ["Ga", 0.3333, 0.6667, 0.5033], ["Ga", 0.3333, 0.1667, 0.5033], ["Ga", 0.5, 0.5, 0.5033], ["Ga", 0.6667, 0.8333, 0.5033], ["Ga", 0.5, 0.0, 0.5033], ["Ga", 0.6667, 0.3333, 0.5033], ["Ga", 0.8333, 0.6667, 0.5033], ["Ga", 0.8333, 0.1667, 0.5033], ["N", 0.1667, 0.6667, 0.4892], ["N", 0.3333, 1.0, 0.4892], ["N", 0.1667, 0.1667, 0.4892], ["N", 0.3333, 0.5, 0.4892], ["N", 0.5, 0.8333, 0.4892], ["N", 0.5, 0.3333, 0.4892], ["N", 0.6667, 0.6667, 0.4892], ["N", 0.8333, 1.0, 0.4892], ["N", 0.6667, 0.1667, 0.4892], ["N", 0.8333, 0.5, 0.4892], ["N", 0.0, 0.8333, 0.4892], ["N", 1.0, 0.3333, 0.4892], ["Ga", 0.1667, 0.6667, 0.4461], ["Ga", 0.3333, 1.0, 0.4461], ["Ga", 0.1667, 0.1667, 0.4461], ["Ga", 0.3333, 0.5, 0.4461], ["Ga", 0.5, 0.8333, 0.4461], ["Ga", 0.5, 0.3333, 0.4461], ["Ga", 0.6667, 0.6667, 0.4461], ["Ga", 0.8333, 1.0, 0.4461], ["Ga", 0.6667, 0.1667, 0.4461], ["Ga", 0.8333, 0.5, 0.4461], ["Ga", 0.0, 0.8333, 0.4461], ["Ga", 1.0, 0.3333, 0.4461], ["N", 0.0, 0.5, 0.432], ["N", 0.1667, 0.8333, 0.432], ["N", 0.0, 0.0, 0.432], ["N", 0.1667, 0.3333, 0.432], ["N", 0.3333, 0.6667, 0.432], ["N", 0.3333, 0.1667, 0.432], ["N", 0.5, 0.5, 0.432], ["N", 0.6667, 0.8333, 0.432], ["N", 0.5, 0.0, 0.432], ["N", 0.6667, 0.3333, 0.432], ["N", 0.8333, 0.6667, 0.432], ["N", 0.8333, 0.1667, 0.432], ["Ga", 0.0, 0.5, 0.3889], ["Ga", 0.1667, 0.8333, 0.3889], ["Ga", 0.0, 0.0, 0.3889], ["Ga", 0.1667, 0.3333, 0.3889], ["Ga", 0.3333, 0.6667, 0.3889], ["Ga", 0.3333, 0.1667, 0.3889], ["Ga", 0.5, 0.5, 0.3889], ["Ga", 0.6667, 0.8333, 0.3889], ["Ga", 0.5, 0.0, 0.3889], ["Ga", 0.6667, 0.3333, 0.3889], ["Ga", 0.8333, 0.6667, 0.3889], ["Ga", 0.8333, 0.1667, 0.3889], ["N", 0.1667, 0.6667, 0.3749], ["N", 0.3333, 1.0, 0.3749], ["N", 0.1667, 0.1667, 0.3749], ["N", 0.3333, 0.5, 0.3749], ["N", 0.5, 0.8333, 0.3749], ["N", 0.5, 0.3333, 0.3749], ["N", 0.6667, 0.6667, 0.3749], ["N", 0.8333, 1.0, 0.3749], ["N", 0.6667, 0.1667, 0.3749], ["N", 0.8333, 0.5, 0.3749], ["N", 0.0, 0.8333, 0.3749], ["N", 1.0, 0.3333, 0.3749], ["H", 0.3333, 1.0, 0.3524], ["H", 0.1667, 0.1667, 0.3524], ["H", 0.3333, 0.5, 0.3524], ["H", 0.5, 0.8333, 0.3524], ["H", 0.6667, 0.6667, 0.3524], ["H", 0.6667, 0.1667, 0.3524], ["H", 0.8333, 0.5, 0.3524], ["H", 0.0, 0.8333, 0.3524], ["H", 1.0, 0.3333, 0.3524], ["Ga", 0.0029, 0.5004, 0.9987], ["Ga", 0.1681, 0.8333, 0.0005], ["Ga", 0.0031, 0.9971, 0.0005], ["Ga", 0.1759, 0.3388, 0.0006], ["Ga", 0.3367, 0.6711, 0.0021], ["Ga", 0.337, 0.1668, 0.9991], ["Ga", 0.5116, 0.4984, 0.0015], ["Ga", 0.6615, 0.8273, 0.9947], ["Ga", 0.5037, 0.0012, 0.003], ["Ga", 0.6706, 0.3297, 0.0016], ["Ga", 0.8376, 0.6709, 0.9995], ["Ga", 0.838, 0.1642, 0.0032], ["N", 0.1672, 0.666, 0.0146], ["N", 0.3343, 0.9987, 0.0139], ["N", 0.1706, 0.1683, 0.0138], ["N", 0.3427, 0.5052, 0.0138], ["N", 0.5032, 0.8344, 0.0144], ["N", 0.5037, 0.3278, 0.015], ["N", 0.6719, 0.6706, 0.014], ["N", 0.8315, 0.9927, 0.013], ["N", 0.6721, 0.1663, 0.016], ["N", 0.8365, 0.5005, 0.0131], ["N", 0.0043, 0.8331, 0.0147], ["N", 0.005, 0.3355, 0.0137], ["Ga", 0.1664, 0.6666, 0.0574], ["Ga", 0.3329, 0.9999, 0.0572], ["Ga", 0.1673, 0.1667, 0.0569], ["Ga", 0.3349, 0.5007, 0.0572], ["Ga", 0.5016, 0.8332, 0.0572], ["Ga", 0.5001, 0.3322, 0.0576], ["Ga", 0.6678, 0.6684, 0.0566], ["Ga", 0.8321, 0.9971, 0.0565], ["Ga", 0.6673, 0.167, 0.0584], ["Ga", 0.8342, 0.5007, 0.0567], ["Ga", 0.0004, 0.833, 0.0574], ["Ga", 0.0011, 0.3345, 0.0572], ["N", 0.0, 0.5, 0.0713], ["N", 0.1667, 0.8333, 0.0713], ["N", 0.0, 0.0, 0.0713], ["N", 0.1667, 0.3333, 0.0713], ["N", 0.3333, 0.6667, 0.0713], ["N", 0.3333, 0.1667, 0.0713], ["N", 0.5, 0.5, 0.0713], ["N", 0.6667, 0.8333, 0.0713], ["N", 0.5, 0.0, 0.0713], ["N", 0.6667, 0.3333, 0.0713], ["N", 0.8333, 0.6667, 0.0713], ["N", 0.8333, 0.1667, 0.0713], ["Ga", 0.0, 0.5, 0.1143], ["Ga", 0.1667, 0.8333, 0.1143], ["Ga", 0.0, 0.0, 0.1143], ["Ga", 0.1667, 0.3333, 0.1143], ["Ga", 0.3333, 0.6667, 0.1143], ["Ga", 0.3333, 0.1667, 0.1143], ["Ga", 0.5, 0.5, 0.1143], ["Ga", 0.6667, 0.8333, 0.1143], ["Ga", 0.5, 0.0, 0.1143], ["Ga", 0.6667, 0.3333, 0.1143], ["Ga", 0.8333, 0.6667, 0.1143], ["Ga", 0.8333, 0.1667, 0.1143], ["N", 0.1667, 0.6667, 0.1284], ["N", 0.3333, 1.0, 0.1284], ["N", 0.1667, 0.1667, 0.1284], ["N", 0.3333, 0.5, 0.1284], ["N", 0.5, 0.8333, 0.1284], ["N", 0.5, 0.3333, 0.1284], ["N", 0.6667, 0.6667, 0.1284], ["N", 0.8333, 1.0, 0.1284], ["N", 0.6667, 0.1667, 0.1284], ["N", 0.8333, 0.5, 0.1284], ["N", 0.0, 0.8333, 0.1284], ["N", 1.0, 0.3333, 0.1284], ["Ga", 0.1667, 0.6667, 0.1715], ["Ga", 0.3333, 1.0, 0.1715], ["Ga", 0.1667, 0.1667, 0.1715], ["Ga", 0.3333, 0.5, 0.1715], ["Ga", 0.5, 0.8333, 0.1715], ["Ga", 0.5, 0.3333, 0.1715], ["Ga", 0.6667, 0.6667, 0.1715], ["Ga", 0.8333, 1.0, 0.1715], ["Ga", 0.6667, 0.1667, 0.1715], ["Ga", 0.8333, 0.5, 0.1715], ["Ga", 0.0, 0.8333, 0.1715], ["Ga", 1.0, 0.3333, 0.1715], ["N", 0.0, 0.5, 0.1856], ["N", 0.1667, 0.8333, 0.1856], ["N", 0.0, 0.0, 0.1856], ["N", 0.1667, 0.3333, 0.1856], ["N", 0.3333, 0.6667, 0.1856], ["N", 0.3333, 0.1667, 0.1856], ["N", 0.5, 0.5, 0.1856], ["N", 0.6667, 0.8333, 0.1856], ["N", 0.5, 0.0, 0.1856], ["N", 0.6667, 0.3333, 0.1856], ["N", 0.8333, 0.6667, 0.1856], ["N", 0.8333, 0.1667, 0.1856], ["Ga", 0.0, 0.5, 0.2287], ["Ga", 0.1667, 0.8333, 0.2287], ["Ga", 0.0, 0.0, 0.2287], ["Ga", 0.1667, 0.3333, 0.2287], ["Ga", 0.3333, 0.6667, 0.2287], ["Ga", 0.3333, 0.1667, 0.2287], ["Ga", 0.5, 0.5, 0.2287], ["Ga", 0.6667, 0.8333, 0.2287], ["Ga", 0.5, 0.0, 0.2287], ["Ga", 0.6667, 0.3333, 0.2287], ["Ga", 0.8333, 0.6667, 0.2287], ["Ga", 0.8333, 0.1667, 0.2287], ["N", 0.1667, 0.6667, 0.2428], ["N", 0.3333, 1.0, 0.2428], ["N", 0.1667, 0.1667, 0.2428], ["N", 0.3333, 0.5, 0.2428], ["N", 0.5, 0.8333, 0.2428], ["N", 0.5, 0.3333, 0.2428], ["N", 0.6667, 0.6667, 0.2428], ["N", 0.8333, 1.0, 0.2428], ["N", 0.6667, 0.1667, 0.2428], ["N", 0.8333, 0.5, 0.2428], ["N", 0.0, 0.8333, 0.2428], ["N", 1.0, 0.3333, 0.2428], ["H", 0.3333, 1.0, 0.2652], ["H", 0.1667, 0.1667, 0.2652], ["H", 0.3333, 0.5, 0.2652], ["H", 0.5, 0.8333, 0.2652], ["H", 0.6667, 0.6667, 0.2652], ["H", 0.6667, 0.1667, 0.2652], ["H", 0.8333, 0.5, 0.2652], ["H", 0.0, 0.8333, 0.2652], ["H", 1.0, 0.3333, 0.2652], ["N", 0.1472, 0.8082, 0.6598], ["Y", 0.868, 0.0172, 0.6823], ["O", 0.1622, 0.8093, 0.9583], ["O", 0.5759, 0.817, 0.8966], ["O", 0.9562, 0.8043, 0.7035], ["O", 0.9172, 0.9576, 0.8416], ["O", 0.9832, 0.4934, 0.7984], ["O", 0.784, 0.4012, 0.7082], ["N", 0.8388, 0.1904, 0.6652], ["O", 0.4416, 0.338, 0.7019], ["O", 0.7868, 0.2253, 0.8559], ["O", 0.4958, 0.9762, 0.8682], ["O", 0.5554, 0.8388, 0.7796], ["Y", 0.3873, 0.5267, 0.9394], ["O", 0.136, 0.3135, 0.8267], ["Y", 0.7578, 0.0196, 0.8779], ["O", 0.0758, 0.8983, 0.8758], ["O", 0.4782, 0.0085, 0.6626], ["Y", 0.5196, 0.1483, 0.7726], ["O", 0.7141, 0.9819, 0.8273], ["O", 0.1903, 0.3562, 0.9601], ["Y", 0.4538, 0.8973, 0.9228], ["O", 0.6164, 0.6258, 0.9132], ["O", 0.8295, 0.1635, 0.9611], ["Y", 0.8441, 0.4316, 0.7546], ["Y", 0.1117, 0.7247, 0.7918], ["Y", 0.6739, 0.5052, 0.684], ["Y", 0.8453, 0.7883, 0.7417], ["O", 0.5273, 0.5584, 0.6592], ["O", 0.5241, 0.4742, 0.9622], ["O", 0.2312, 0.3503, 0.7583], ["Si", 0.0113, 0.8794, 0.8431], ["Si", 0.7735, 0.877, 0.8205], ["O", 0.3778, 0.3206, 0.8074], ["Si", 0.0647, 0.2729, 0.7471], ["O", 0.8843, 0.6441, 0.7691], ["O", 0.6305, 0.6168, 0.7201], ["Y", 0.2942, 0.9828, 0.8588], ["O", 0.753, 0.9184, 0.7219], ["Si", 0.0045, 0.8273, 0.6698], ["N", 0.3172, 0.4849, 0.8911], ["Y", 0.6979, 0.5803, 0.7997], ["O", 0.0315, 0.5289, 0.9575], ["Si", 0.6697, 0.7898, 0.923], ["O", 0.3538, 0.2191, 0.8604], ["O", 0.5368, 0.0768, 0.7274], ["Y", 0.3162, 0.5001, 0.7992], ["Y", 0.5358, 0.7146, 0.6925], ["O", 0.211, 0.1711, 0.9142], ["Y", 0.0196, 0.3799, 0.689], ["O", 0.2776, 0.6604, 0.7786], ["Y", 0.1875, 0.2751, 0.8731], ["Y", 0.746, 0.0197, 0.7619], ["O", 0.0622, 0.2053, 0.7136], ["Y", 0.4714, 0.8608, 0.8248], ["O", 0.5042, 0.3046, 0.9133], ["O", 0.3975, 0.642, 0.8385], ["O", 0.1434, 0.9689, 0.821], ["O", 0.8463, 0.6782, 0.9593], ["Si", 0.1584, 0.6619, 0.6675], ["O", 0.6623, 0.1088, 0.915], ["O", 0.2168, 0.7084, 0.9123], ["O", 0.632, 0.3318, 0.6553], ["Y", 0.3394, 0.9019, 0.7024], ["Si", 0.3546, 0.1722, 0.925], ["N", 0.6026, 0.7975, 0.955], ["Si", 0.4649, 0.2925, 0.8325], ["O", 0.3173, 0.6925, 0.6577], ["O", 0.0106, 0.9933, 0.9603], ["O", 0.1688, 0.3371, 0.6598], ["O", 0.0083, 0.3787, 0.7384], ["O", 0.4247, 0.786, 0.7284], ["Y", 0.5286, 0.5844, 0.8684], ["O", 0.3624, 0.0413, 0.9078], ["O", 0.0092, 0.466, 0.8643], ["Y", 0.2351, 0.2089, 0.6852], ["O", 0.3479, 0.1501, 0.9597], ["Y", 0.8533, 0.5472, 0.8624], ["O", 0.0553, 0.9778, 0.756], ["O", 0.1491, 0.6251, 0.7015], ["O", 0.2012, 0.8513, 0.7471], ["O", 0.6972, 0.3076, 0.9601], ["Y", 0.6513, 0.192, 0.6864], ["Si", 0.1679, 0.6701, 0.947], ["Y", 0.7044, 0.4926, 0.9335], ["O", 0.9313, 0.7208, 0.8302], ["O", 0.0311, 0.5206, 0.6526], ["Si", 0.6887, 0.1617, 0.9496], ["O", 0.5415, 0.0329, 0.9627], ["Si", 0.4078, 0.8002, 0.7636], ["O", 0.6261, 0.3856, 0.7696], ["Y", 0.9234, 0.2861, 0.8118], ["O", 0.681, 0.7276, 0.8358], ["O", 0.4891, 0.1586, 0.8257], ["Y", 0.1525, 0.145, 0.7927], ["Y", 0.0258, 0.1736, 0.9388], ["O", 0.7992, 0.3732, 0.8987], ["O", 0.6779, 0.857, 0.6601], ["O", 0.8646, 0.6457, 0.901], ["Y", 0.4616, 0.4053, 0.7468], ["O", 0.3136, 0.6797, 0.9598], ["N", 0.0389, 0.9925, 0.6589], ["Y", 0.5857, 0.2099, 0.8796], ["O", 0.8584, 0.6908, 0.6553], ["O", 0.8043, 0.8569, 0.7871], ["Si", 0.198, 0.9953, 0.7426], ["O", 0.8291, 0.9054, 0.9121], ["Y", 0.9913, 0.8355, 0.927], ["Si", 0.9013, 0.3223, 0.8823], ["O", 0.2404, 0.7792, 0.8384], ["N", 0.6174, 0.4352, 0.8455], ["O", 0.3154, 0.1376, 0.7609], ["N", 0.9721, 0.1684, 0.7752], ["O", 0.3916, 0.9201, 0.7842], ["N", 0.9659, 0.2222, 0.8941], ["Y", 0.23, 0.6119, 0.8702], ["O", 0.2386, 0.0335, 0.7082], ["O", 0.7436, 0.2113, 0.7785], ["O", 0.5177, 0.5686, 0.7803]]}, "structure_after_r2scan": {"lattice_angstrom": [[9.567, 5.524, 0.0], [-9.567, 5.524, 0.0], [0.0, 0.0, 45.428]], "sites_fractional": [["Ga", 0.9993, 0.5008, 0.6128], ["Ga", 0.1652, 0.8338, 0.6176], ["Ga", 0.0047, 0.0002, 0.6184], ["Ga", 0.1657, 0.3391, 0.6195], ["Ga", 0.3344, 0.6722, 0.617], ["Ga", 0.3357, 0.1708, 0.6091], ["Ga", 0.5017, 0.5119, 0.6201], ["Ga", 0.6695, 0.8375, 0.6194], ["Ga", 0.4982, 0.0009, 0.622], ["Ga", 0.6631, 0.3332, 0.6164], ["Ga", 0.8346, 0.67, 0.6148], ["Ga", 0.833, 0.1723, 0.623], ["N", 0.1689, 0.6712, 0.6017], ["N", 0.3339, 0.0012, 0.604], ["N", 0.1678, 0.1721, 0.6036], ["N", 0.333, 0.5039, 0.6045], ["N", 0.5025, 0.8387, 0.6048], ["N", 0.4991, 0.3426, 0.603], ["N", 0.6678, 0.672, 0.6032], ["N", 0.8374, 0.006, 0.6055], ["N", 0.6642, 0.1649, 0.6049], ["N", 0.8303, 0.4998, 0.6024], ["N", 0.0028, 0.8357, 0.6018], ["N", 0.9981, 0.3313, 0.6034], ["Ga", 0.1678, 0.6678, 0.5597], ["Ga", 0.334, 0.9977, 0.5602], ["Ga", 0.1643, 0.1674, 0.5601], ["Ga", 0.3333, 0.5003, 0.5613], ["Ga", 0.5011, 0.8347, 0.5615], ["Ga", 0.502, 0.3372, 0.5597], ["Ga", 0.6663, 0.6679, 0.5607], ["Ga", 0.8335, 0.0013, 0.5621], ["Ga", 0.667, 0.1652, 0.5618], ["Ga", 0.8327, 0.5001, 0.5598], ["Ga", 0.0007, 0.834, 0.5599], ["Ga", 0.9989, 0.3309, 0.5608], ["N", 0.0, 0.5, 0.5464], ["N", 0.1667, 0.8333, 0.5464], ["N", 0.0, 0.0, 0.5464], ["N", 0.1667, 0.3333, 0.5464], ["N", 0.3333, 0.6667, 0.5464], ["N", 0.3333, 0.1667, 0.5464], ["N", 0.5, 0.5, 0.5464], ["N", 0.6667, 0.8333, 0.5464], ["N", 0.5, 0.0, 0.5464], ["N", 0.6667, 0.3333, 0.5464], ["N", 0.8333, 0.6667, 0.5464], ["N", 0.8333, 0.1667, 0.5464], ["Ga", 0.0, 0.5, 0.5033], ["Ga", 0.1667, 0.8333, 0.5033], ["Ga", 0.0, 0.0, 0.5033], ["Ga", 0.1667, 0.3333, 0.5033], ["Ga", 0.3333, 0.6667, 0.5033], ["Ga", 0.3333, 0.1667, 0.5033], ["Ga", 0.5, 0.5, 0.5033], ["Ga", 0.6667, 0.8333, 0.5033], ["Ga", 0.5, 0.0, 0.5033], ["Ga", 0.6667, 0.3333, 0.5033], ["Ga", 0.8333, 0.6667, 0.5033], ["Ga", 0.8333, 0.1667, 0.5033], ["N", 0.1667, 0.6667, 0.4892], ["N", 0.3333, 1.0, 0.4892], ["N", 0.1667, 0.1667, 0.4892], ["N", 0.3333, 0.5, 0.4892], ["N", 0.5, 0.8333, 0.4892], ["N", 0.5, 0.3333, 0.4892], ["N", 0.6667, 0.6667, 0.4892], ["N", 0.8333, 1.0, 0.4892], ["N", 0.6667, 0.1667, 0.4892], ["N", 0.8333, 0.5, 0.4892], ["N", 0.0, 0.8333, 0.4892], ["N", 1.0, 0.3333, 0.4892], ["Ga", 0.1667, 0.6667, 0.4461], ["Ga", 0.3333, 1.0, 0.4461], ["Ga", 0.1667, 0.1667, 0.4461], ["Ga", 0.3333, 0.5, 0.4461], ["Ga", 0.5, 0.8333, 0.4461], ["Ga", 0.5, 0.3333, 0.4461], ["Ga", 0.6667, 0.6667, 0.4461], ["Ga", 0.8333, 1.0, 0.4461], ["Ga", 0.6667, 0.1667, 0.4461], ["Ga", 0.8333, 0.5, 0.4461], ["Ga", 0.0, 0.8333, 0.4461], ["Ga", 1.0, 0.3333, 0.4461], ["N", 0.0, 0.5, 0.432], ["N", 0.1667, 0.8333, 0.432], ["N", 0.0, 0.0, 0.432], ["N", 0.1667, 0.3333, 0.432], ["N", 0.3333, 0.6667, 0.432], ["N", 0.3333, 0.1667, 0.432], ["N", 0.5, 0.5, 0.432], ["N", 0.6667, 0.8333, 0.432], ["N", 0.5, 0.0, 0.432], ["N", 0.6667, 0.3333, 0.432], ["N", 0.8333, 0.6667, 0.432], ["N", 0.8333, 0.1667, 0.432], ["Ga", 0.0, 0.5, 0.3889], ["Ga", 0.1667, 0.8333, 0.3889], ["Ga", 0.0, 0.0, 0.3889], ["Ga", 0.1667, 0.3333, 0.3889], ["Ga", 0.3333, 0.6667, 0.3889], ["Ga", 0.3333, 0.1667, 0.3889], ["Ga", 0.5, 0.5, 0.3889], ["Ga", 0.6667, 0.8333, 0.3889], ["Ga", 0.5, 0.0, 0.3889], ["Ga", 0.6667, 0.3333, 0.3889], ["Ga", 0.8333, 0.6667, 0.3889], ["Ga", 0.8333, 0.1667, 0.3889], ["N", 0.1667, 0.6667, 0.3749], ["N", 0.3333, 1.0, 0.3749], ["N", 0.1667, 0.1667, 0.3749], ["N", 0.3333, 0.5, 0.3749], ["N", 0.5, 0.8333, 0.3749], ["N", 0.5, 0.3333, 0.3749], ["N", 0.6667, 0.6667, 0.3749], ["N", 0.8333, 1.0, 0.3749], ["N", 0.6667, 0.1667, 0.3749], ["N", 0.8333, 0.5, 0.3749], ["N", 0.0, 0.8333, 0.3749], ["N", 1.0, 0.3333, 0.3749], ["H", 0.3333, 1.0, 0.3524], ["H", 0.1667, 0.1667, 0.3524], ["H", 0.3333, 0.5, 0.3524], ["H", 0.5, 0.8333, 0.3524], ["H", 0.6667, 0.6667, 0.3524], ["H", 0.6667, 0.1667, 0.3524], ["H", 0.8333, 0.5, 0.3524], ["H", 0.0, 0.8333, 0.3524], ["H", 1.0, 0.3333, 0.3524], ["Ga", 0.9994, 0.4982, 0.9988], ["Ga", 0.1648, 0.831, 0.0001], ["Ga", 0.999, 0.9943, 0.0001], ["Ga", 0.1712, 0.3352, 0.0003], ["Ga", 0.3334, 0.6687, 0.0017], ["Ga", 0.3335, 0.1644, 0.9989], ["Ga", 0.5075, 0.4962, 0.0012], ["Ga", 0.6572, 0.8246, 0.9945], ["Ga", 0.5, 0.9987, 0.0032], ["Ga", 0.6671, 0.3273, 0.0014], ["Ga", 0.8336, 0.6682, 0.9991], ["Ga", 0.8339, 0.162, 0.0031], ["N", 0.1643, 0.6642, 0.0146], ["N", 0.3308, 0.9965, 0.014], ["N", 0.1672, 0.1655, 0.0137], ["N", 0.3386, 0.5025, 0.0136], ["N", 0.4997, 0.832, 0.0145], ["N", 0.5006, 0.3257, 0.0149], ["N", 0.6686, 0.6682, 0.0139], ["N", 0.8285, 0.9913, 0.0131], ["N", 0.6687, 0.1644, 0.0161], ["N", 0.8332, 0.4982, 0.0131], ["N", 0.0011, 0.8306, 0.0144], ["N", 0.0014, 0.3332, 0.0137], ["Ga", 0.1661, 0.6666, 0.0573], ["Ga", 0.3324, 0.9996, 0.0571], ["Ga", 0.1669, 0.1664, 0.0567], ["Ga", 0.3344, 0.5005, 0.057], ["Ga", 0.5012, 0.8329, 0.0572], ["Ga", 0.4998, 0.332, 0.0574], ["Ga", 0.6675, 0.6682, 0.0564], ["Ga", 0.8318, 0.997, 0.0564], ["Ga", 0.667, 0.1669, 0.0584], ["Ga", 0.8337, 0.5005, 0.0566], ["Ga", 0.0, 0.8328, 0.0571], ["Ga", 0.0007, 0.3342, 0.0571], ["N", 0.0, 0.5, 0.0713], ["N", 0.1667, 0.8333, 0.0713], ["N", 0.0, 0.0, 0.0713], ["N", 0.1667, 0.3333, 0.0713], ["N", 0.3333, 0.6667, 0.0713], ["N", 0.3333, 0.1667, 0.0713], ["N", 0.5, 0.5, 0.0713], ["N", 0.6667, 0.8333, 0.0713], ["N", 0.5, 0.0, 0.0713], ["N", 0.6667, 0.3333, 0.0713], ["N", 0.8333, 0.6667, 0.0713], ["N", 0.8333, 0.1667, 0.0713], ["Ga", 0.0, 0.5, 0.1143], ["Ga", 0.1667, 0.8333, 0.1143], ["Ga", 0.0, 0.0, 0.1143], ["Ga", 0.1667, 0.3333, 0.1143], ["Ga", 0.3333, 0.6667, 0.1143], ["Ga", 0.3333, 0.1667, 0.1143], ["Ga", 0.5, 0.5, 0.1143], ["Ga", 0.6667, 0.8333, 0.1143], ["Ga", 0.5, 0.0, 0.1143], ["Ga", 0.6667, 0.3333, 0.1143], ["Ga", 0.8333, 0.6667, 0.1143], ["Ga", 0.8333, 0.1667, 0.1143], ["N", 0.1667, 0.6667, 0.1284], ["N", 0.3333, 1.0, 0.1284], ["N", 0.1667, 0.1667, 0.1284], ["N", 0.3333, 0.5, 0.1284], ["N", 0.5, 0.8333, 0.1284], ["N", 0.5, 0.3333, 0.1284], ["N", 0.6667, 0.6667, 0.1284], ["N", 0.8333, 1.0, 0.1284], ["N", 0.6667, 0.1667, 0.1284], ["N", 0.8333, 0.5, 0.1284], ["N", 0.0, 0.8333, 0.1284], ["N", 1.0, 0.3333, 0.1284], ["Ga", 0.1667, 0.6667, 0.1715], ["Ga", 0.3333, 1.0, 0.1715], ["Ga", 0.1667, 0.1667, 0.1715], ["Ga", 0.3333, 0.5, 0.1715], ["Ga", 0.5, 0.8333, 0.1715], ["Ga", 0.5, 0.3333, 0.1715], ["Ga", 0.6667, 0.6667, 0.1715], ["Ga", 0.8333, 1.0, 0.1715], ["Ga", 0.6667, 0.1667, 0.1715], ["Ga", 0.8333, 0.5, 0.1715], ["Ga", 0.0, 0.8333, 0.1715], ["Ga", 1.0, 0.3333, 0.1715], ["N", 0.0, 0.5, 0.1856], ["N", 0.1667, 0.8333, 0.1856], ["N", 0.0, 0.0, 0.1856], ["N", 0.1667, 0.3333, 0.1856], ["N", 0.3333, 0.6667, 0.1856], ["N", 0.3333, 0.1667, 0.1856], ["N", 0.5, 0.5, 0.1856], ["N", 0.6667, 0.8333, 0.1856], ["N", 0.5, 0.0, 0.1856], ["N", 0.6667, 0.3333, 0.1856], ["N", 0.8333, 0.6667, 0.1856], ["N", 0.8333, 0.1667, 0.1856], ["Ga", 0.0, 0.5, 0.2287], ["Ga", 0.1667, 0.8333, 0.2287], ["Ga", 0.0, 0.0, 0.2287], ["Ga", 0.1667, 0.3333, 0.2287], ["Ga", 0.3333, 0.6667, 0.2287], ["Ga", 0.3333, 0.1667, 0.2287], ["Ga", 0.5, 0.5, 0.2287], ["Ga", 0.6667, 0.8333, 0.2287], ["Ga", 0.5, 0.0, 0.2287], ["Ga", 0.6667, 0.3333, 0.2287], ["Ga", 0.8333, 0.6667, 0.2287], ["Ga", 0.8333, 0.1667, 0.2287], ["N", 0.1667, 0.6667, 0.2428], ["N", 0.3333, 1.0, 0.2428], ["N", 0.1667, 0.1667, 0.2428], ["N", 0.3333, 0.5, 0.2428], ["N", 0.5, 0.8333, 0.2428], ["N", 0.5, 0.3333, 0.2428], ["N", 0.6667, 0.6667, 0.2428], ["N", 0.8333, 1.0, 0.2428], ["N", 0.6667, 0.1667, 0.2428], ["N", 0.8333, 0.5, 0.2428], ["N", 0.0, 0.8333, 0.2428], ["N", 1.0, 0.3333, 0.2428], ["H", 0.3333, 1.0, 0.2652], ["H", 0.1667, 0.1667, 0.2652], ["H", 0.3333, 0.5, 0.2652], ["H", 0.5, 0.8333, 0.2652], ["H", 0.6667, 0.6667, 0.2652], ["H", 0.6667, 0.1667, 0.2652], ["H", 0.8333, 0.5, 0.2652], ["H", 0.0, 0.8333, 0.2652], ["H", 1.0, 0.3333, 0.2652], ["N", 0.1418, 0.8012, 0.6597], ["Y", 0.8615, 0.01, 0.6826], ["O", 0.1561, 0.8039, 0.9582], ["O", 0.5617, 0.8072, 0.8972], ["O", 0.9499, 0.7942, 0.7035], ["O", 0.9123, 0.9483, 0.8405], ["O", 0.9753, 0.4805, 0.7982], ["O", 0.7775, 0.3928, 0.7084], ["N", 0.8328, 0.1839, 0.6652], ["O", 0.4346, 0.3272, 0.7015], ["O", 0.7732, 0.2161, 0.856], ["O", 0.4889, 0.9673, 0.8683], ["O", 0.5453, 0.8219, 0.78], ["Y", 0.3758, 0.5164, 0.9387], ["O", 0.1251, 0.3006, 0.8265], ["Y", 0.7417, 0.0093, 0.8777], ["O", 0.0673, 0.8862, 0.8754], ["O", 0.4745, 0.0024, 0.6623], ["Y", 0.5108, 0.1373, 0.7732], ["O", 0.7055, 0.9705, 0.8272], ["O", 0.1803, 0.3476, 0.9599], ["Y", 0.4437, 0.8907, 0.9228], ["O", 0.6036, 0.6167, 0.9132], ["O", 0.8216, 0.1593, 0.9612], ["Y", 0.8346, 0.4193, 0.7551], ["Y", 0.1024, 0.7128, 0.7919], ["Y", 0.6707, 0.4989, 0.6844], ["Y", 0.8392, 0.7781, 0.7419], ["O", 0.5243, 0.5525, 0.6595], ["O", 0.515, 0.468, 0.9622], ["O", 0.2198, 0.3368, 0.7579], ["Si", 0.0043, 0.8681, 0.8426], ["Si", 0.7651, 0.8654, 0.8206], ["O", 0.3665, 0.3094, 0.8074], ["Si", 0.0529, 0.2593, 0.747], ["O", 0.8749, 0.6323, 0.7691], ["O", 0.6251, 0.6065, 0.7205], ["Y", 0.2869, 0.9725, 0.8584], ["O", 0.7427, 0.9056, 0.7216], ["Si", 0.9991, 0.8201, 0.6699], ["N", 0.3037, 0.4702, 0.891], ["Y", 0.6869, 0.5695, 0.7993], ["O", 0.0253, 0.5233, 0.9577], ["Si", 0.6578, 0.7808, 0.9229], ["O", 0.3425, 0.2076, 0.8603], ["O", 0.5317, 0.0683, 0.7274], ["Y", 0.3038, 0.4867, 0.7989], ["Y", 0.5357, 0.7096, 0.6934], ["O", 0.1972, 0.1572, 0.914], ["Y", 0.0135, 0.3723, 0.689], ["O", 0.2675, 0.6485, 0.7782], ["Y", 0.1737, 0.2608, 0.8726], ["Y", 0.7327, 0.0059, 0.7619], ["O", 0.0517, 0.1931, 0.7134], ["Y", 0.4621, 0.8468, 0.8249], ["O", 0.4914, 0.2977, 0.9133], ["O", 0.3868, 0.628, 0.8384], ["O", 0.1369, 0.9558, 0.8205], ["O", 0.8382, 0.6704, 0.959], ["Si", 0.1541, 0.6556, 0.6676], ["O", 0.6521, 0.1022, 0.9152], ["O", 0.2086, 0.6998, 0.9122], ["O", 0.6286, 0.3267, 0.6552], ["Y", 0.3346, 0.8931, 0.7024], ["Si", 0.3429, 0.1628, 0.9247], ["N", 0.5958, 0.7926, 0.9553], ["Si", 0.4531, 0.2808, 0.8324], ["O", 0.3129, 0.6873, 0.6577], ["O", 0.999, 0.9855, 0.96], ["O", 0.1623, 0.3287, 0.6599], ["O", 0.9972, 0.3654, 0.7379], ["O", 0.4189, 0.7772, 0.7285], ["Y", 0.5157, 0.5693, 0.8683], ["O", 0.3542, 0.0343, 0.9076], ["O", 0.9979, 0.4561, 0.8642], ["Y", 0.2263, 0.1988, 0.6855], ["O", 0.3372, 0.1427, 0.9596], ["Y", 0.8426, 0.5377, 0.8621], ["O", 0.0476, 0.9662, 0.7558], ["O", 0.1458, 0.6197, 0.7015], ["O", 0.1959, 0.8421, 0.7472], ["O", 0.688, 0.302, 0.96], ["Y", 0.6445, 0.1859, 0.6865], ["Si", 0.1609, 0.6643, 0.9469], ["Y", 0.6936, 0.4853, 0.933], ["O", 0.9229, 0.7096, 0.8298], ["O", 0.0271, 0.5141, 0.6527], ["Si", 0.68, 0.1562, 0.9495], ["O", 0.5335, 0.0271, 0.9629], ["Si", 0.3995, 0.7878, 0.7638], ["O", 0.6168, 0.3739, 0.7698], ["Y", 0.9122, 0.2726, 0.812], ["O", 0.6725, 0.7173, 0.8366], ["O", 0.476, 0.1465, 0.8254], ["Y", 0.142, 0.1326, 0.7927], ["Y", 0.0152, 0.1661, 0.9383], ["O", 0.7881, 0.3652, 0.8986], ["O", 0.6739, 0.85, 0.66], ["O", 0.8512, 0.6371, 0.9005], ["Y", 0.4517, 0.391, 0.7468], ["O", 0.3064, 0.6736, 0.9598], ["N", 0.0325, 0.9846, 0.659], ["Y", 0.5745, 0.2027, 0.8796], ["O", 0.8538, 0.6838, 0.6552], ["O", 0.7929, 0.842, 0.7872], ["Si", 0.1911, 0.9849, 0.7426], ["O", 0.8165, 0.8949, 0.9114], ["Y", 0.9795, 0.8283, 0.9261], ["Si", 0.8891, 0.3127, 0.8821], ["O", 0.2321, 0.7674, 0.8383], ["N", 0.606, 0.4231, 0.8453], ["O", 0.3079, 0.1275, 0.7608], ["N", 0.9604, 0.1545, 0.775], ["O", 0.3871, 0.9095, 0.7843], ["N", 0.9524, 0.2111, 0.8937], ["Y", 0.2193, 0.6001, 0.8701], ["O", 0.2314, 0.023, 0.7081], ["O", 0.7338, 0.1988, 0.7787], ["O", 0.5051, 0.5538, 0.7801]]}, "definitions": "The barrier for holes is the channel's valence edge less the insulator's, and that for electrons is the insulator's conduction edge less the channel's. By our own rule, the glass's valence edge passes over one filled level for every 20 anions, which in oxides usually puts it 0.2 to 0.7 eV under the highest, and with nitrogen can put it further. Its conduction edge passes over up to as many empty levels that are spread over fewer than ten atoms.", "run_times": ["r²SCAN and HSE06 on the channel's crystal (4 atoms): 11 s on 16 vCPUs (Intel Xeon).", "melt, quench and vibrations of the glass with PET-MAD, 6 runs (103 atoms): 1,673 to 2,345 s each on 4 vCPUs (AMD EPYC).", "r²SCAN relaxation of the glass in the DFT code, 6 runs (103 atoms): 147 to 451 s each on 16 vCPUs (AMD EPYC, Intel Xeon).", "levels of the glass in the DFT code, once with HSE06 and twice with dielectric-dependent PBE0, 6 runs (103 atoms): 207 to 325 s each on 16 vCPUs (AMD EPYC, Intel Xeon).", "melt and quench of the insulator on the channel with PET-MAD, 10 runs (287 atoms): 1,504 to 4,053 s each on 16 vCPUs (AMD EPYC).", "r²SCAN relaxation of the stack in the DFT code, 10 runs (377 atoms): 368 to 850 s each on 16 vCPUs (AMD EPYC, Intel Xeon)."]}